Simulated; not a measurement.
{"formula": "NbIr", "space_group": "P4/mmm", "property": "the elastic constants, and the bulk, shear and Young's moduli", "method": {"name": "small strains, starting from the crystal as relaxed in PBE+D3", "program": "our DFT code", "run_in": "PBE+D3", "as_run": ["Our DFT code strained the relaxed crystal, in PBE+D3."], "in_general": "The cell is strained slightly along each independent direction, its atoms are relaxed, and the elastic constants are read from the stresses, in the ground state's own method and magnetic order. The moduli are Hill's means for a dense polycrystal at 0 K. They say how a perfect crystal gives at first, and nothing of when it yields or breaks. Our DFT code, VASP or ABINIT gives the forces and stresses, and our own scripts fit the constants to them. Outside our DFT code they also relax the atoms, and they correct VASP's stress for its cutoff."}, "notes": ["Our DFT code strained the relaxed crystal, in PBE+D3."], "structure": {"cell": {"a": 2.842, "c": 3.86}, "sites": [["Nb", "1a", 0, 0, 0], ["Ir", "1d", 0.5, 0.5, 0.5]], "relaxed_in": "PBE+D3", "starting_structure": "a measured one from the Crystallography Open Database"}, "values": {"bulk_modulus_in_GPa": 280, "shear_modulus_in_GPa": 118, "Young's_modulus_in_GPa": 311}, "notes_on_the_results": {"notes": ["Elastic constants in GPa (atoms relaxed under strains of about 2%, x along a and y in the plane of a and b): C₁₁ = 472, C₁₂ = 141, C₁₃ = 207, C₃₃ = 470, C₄₄ = 150, C₆₆ = 53.9.", "A polycrystal, by Hill's mean: bulk modulus 280 GPa, shear modulus 118 GPa, Young's modulus 311 GPa, Poisson's ratio 0.31."]}, "run_times": {"this_calculation": ["Our DFT code, PBE+D3 relaxation in a fixed cell for the elastic constants, 4 runs (2 atoms, 17,661 k-points, 1 step): 4 to 7 s each on 16 vCPUs, summing to 24 s."]}}